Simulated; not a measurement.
{"material": "amorphous SiO₂/largely crystalline HfO₂ with an oxide layer of Pm", "family": "dipole layers between amorphous silica and largely crystalline hafnia", "design": {"dopant": "Pm", "codopant": null, "share": 50}, "added_cations_1e14_per_cm2": {"Pm": 7.26}, "method": "Learned potentials made this structure. NEP89 quenched the two films, and PET-MAD relaxed them, and then, with every mass set to 25 u, melted the middle of the stack at 5000 K, held it at 3200 K for 4.5 ps, cooled it to 1400 K in 9 ps and then to 100 K, and relaxed it. r²SCAN in our DFT code at 500 eV (PAW, Γ point, dipole correction) then relaxed it for up to 12 steps, towards 0.12 eV/Å. Atoms tagged 0 stayed where the potentials put them, and those tagged 2 moved as one body. The undoped stacks' and crystalline oxides' values were calculated beforehand in our DFT code, with the same PAW files. A threshold shift is the vacuum step of a blank, which is the same stack with a layer of HfO₂, less this stack's. The learned potential is poor for open 4f shells, so it melted La in place of Pm, and only the DFT relaxation tells the two apart. There Pm is trivalent, with its 4f electrons held in the core, so their levels are left out of the gap.", "check_against_measurements": "This method missed its check: for six elements, differences between mean shifts were 0.32 V off, where 0.25 was allowed and predicting no change gives 0.44. That supports a large change's direction, and not its size. The other quantities are unchecked. No measured shift was compared for Pm.", "limits": "There is no silicon channel, gate metal or fixed charge, and the layer was put at the interface by hand. The potentials have no explicit long-range electrostatics. PET-MAD's energies favour large dipoles more than r²SCAN's do, so it probably exaggerates differences between layers. The slab's free faces can set its gap. The melt's height is fixed by an assumed volume for each oxide, which the added thickness mostly repeats.", "note": "This is one small glass. Its step scatters from glass to glass by 0.6 to 1.2 V, depending on the layer, so only the mean of many is a prediction. A state's shares are as our DFT code divides it among the atoms, and another division would give other shares.", "caution": "Some of these results are doubtful; see the notes after them.", "zero_of_the_shifts": "The blank only adds HfO₂ to HfO₂, which should shift nothing, yet its vacuum step lies 0.26 ± 0.05 V from that of the stack with no layer, for an unknown cause. So the zero of these shifts is unsure by about that much, and those from the blank were mostly more negative than the measured ones.", "threshold_shift_of_all_cells_V": {"mean": -0.532, "standard_error": 0.08, "cells": 127, "mean_from_the_stack_with_no_layer": -0.267}, "r2SCAN": {"vacuum_step_hafnia_less_silica_eV": -0.856, "slab_gap_eV": 4.265, "highest_filled_state_shares": {"O": 0.94, "Si": 0.01, "Hf": 0.01, "Pm": 0.03}, "lowest_empty_state_shares": {"O": 0.4, "Si": 0.0, "Hf": 0.6, "Pm": 0.0}, "threshold_shift_V": -0.513, "largest_force_left_eV_per_angstrom": 0.179, "dopants": {"Pm": {"effective_coordination_number": 5.65, "oxygen_bond_angstrom": 2.378, "share_of_its_oxygens_on_Si": 0.43, "share_of_its_oxygens_on_Hf": 0.57}}, "Si_O_Si_bridges": 42, "oxygens_on_one_Si": 12, "O_O_bonds": 0}, "structure_from_the_learned_potentials": {"cell_angstrom": [10.5, 10.5, 29.0], "elements": "O O Si O O O O Si Si O O Si O O O Si O O Si Si Si O O Si O O O Si O O Si Si O O O O O Si Si O O O Si Si O O Si O O Si O O O O O O O O O Si O Si Si O O O O Si Si O O Si Hf O O O Hf Hf O O O Hf O Hf O Hf Hf O O Hf Hf O O O O Hf O O O O Hf Hf O Hf Hf O O O O O O O O O Hf Hf Hf Hf O O O O O Hf O O Hf O O O O Hf O O O Hf Hf O O O Hf O O O O O Pm O O Pm O Pm Pm Pm Pm O O O O O Pm O O Pm", "tags": "10001011101011000110110111110011001110110101000100010101111001010000100011221212111121222222212221121212211211221112122212211111111212221122122111111111111111111111", "positions_angstrom": [[8.558, 4.518, 10.525], [0.514, 7.755, 7.817], [7.578, 5.099, 5.855], [5.448, 2.96, 7.21], [0.557, 2.662, 12.392], [6.96, 9.418, 5.638], [7.846, 9.924, 15.58], [9.35, 5.864, 10.974], [3.47, 0.045, 9.179], [1.35, 4.02, 5.271], [3.153, 0.175, 10.837], [0.034, 3.964, 6.256], [1.702, 4.536, 13.894], [4.63, 8.492, 12.009], [3.249, 5.728, 5.501], [6.077, 6.374, 8.109], [7.47, 6.648, 5.282], [9.956, 6.405, 9.584], [1.066, 4.219, 12.452], [3.808, 7.034, 6.266], [7.082, 4.145, 10.034], [8.502, 6.97, 11.695], [5.039, 7.69, 5.437], [0.691, 1.729, 13.76], [5.397, 0.322, 14.558], [5.496, 0.519, 11.679], [7.365, 2.7, 9.183], [6.798, 3.38, 12.918], [6.71, 7.757, 7.542], [0.316, 5.029, 7.447], [7.832, 1.103, 9.012], [4.186, 6.953, 12.49], [4.504, 6.445, 7.639], [2.979, 3.756, 7.342], [7.508, 1.891, 12.732], [3.81, 6.23, 11.045], [0.071, 5.356, 11.94], [4.164, 3.02, 8.167], [6.588, 9.752, 14.556], [10.449, 0.349, 13.965], [4.05, 3.232, 5.019], [1.997, 5.842, 9.19], [5.555, 2.891, 5.603], [7.143, 0.511, 11.996], [9.461, 0.794, 8.449], [3.743, 1.508, 8.575], [9.966, 0.881, 6.92], [7.792, 0.406, 10.497], [0.534, 10.145, 6.607], [2.902, 4.169, 5.751], [2.411, 9.718, 8.347], [6.293, 5.574, 9.56], [6.595, 4.036, 5.091], [5.381, 3.239, 13.696], [0.008, 2.388, 6.643], [4.771, 9.581, 9.504], [5.389, 6.172, 13.211], [7.788, 4.412, 13.604], [2.311, 4.142, 11.319], [0.559, 6.25, 8.458], [9.084, 4.483, 5.69], [4.573, 9.785, 11.119], [1.488, 8.949, 7.261], [4.071, 3.951, 9.533], [8.576, 0.774, 6.11], [6.12, 1.372, 5.428], [6.996, 5.216, 7.391], [7.029, 0.372, 6.364], [3.046, 5.112, 10.186], [2.605, 8.134, 6.375], [6.599, 0.377, 7.989], [6.583, 7.89, 5.918], [1.734, 1.88, 18.744], [6.793, 5.424, 16.305], [6.504, 5.533, 23.973], [1.585, 0.285, 22.167], [4.324, 3.744, 19.825], [2.696, 9.032, 22.449], [8.172, 3.931, 18.337], [9.362, 3.783, 21.969], [7.88, 2.191, 16.472], [1.684, 3.75, 15.904], [8.138, 7.061, 18.258], [9.434, 3.87, 19.864], [4.061, 2.035, 23.938], [1.835, 9.006, 18.295], [0.109, 0.281, 23.555], [4.115, 0.286, 21.973], [9.31, 2.034, 23.929], [2.699, 2.034, 22.458], [7.946, 5.532, 22.446], [9.308, 5.537, 23.925], [6.505, 9.028, 23.974], [2.978, 1.967, 20.355], [1.252, 2.033, 23.981], [5.36, 0.279, 23.558], [4.112, 3.782, 21.974], [0.426, 7.553, 18.58], [1.639, 9.14, 16.356], [6.831, 3.78, 22.166], [1.681, 5.635, 18.52], [5.359, 7.28, 23.552], [0.344, 4.291, 17.461], [5.36, 3.781, 23.559], [7.947, 2.032, 22.451], [0.171, 5.436, 19.922], [2.906, 5.571, 20.263], [1.582, 3.783, 22.168], [2.946, 7.294, 18.323], [9.614, 6.421, 14.977], [9.359, 7.281, 21.962], [6.832, 0.281, 22.164], [2.22, 5.71, 16.381], [5.495, 9.033, 19.738], [6.938, 2.078, 18.296], [0.107, 3.782, 23.557], [4.33, 7.287, 19.796], [2.696, 5.534, 22.452], [1.251, 5.535, 23.975], [9.363, 0.286, 21.967], [5.483, 2.004, 19.992], [4.11, 7.28, 21.968], [6.504, 2.029, 23.978], [4.462, 0.255, 19.826], [8.132, 2.068, 20.253], [0.118, 2.231, 19.84], [9.372, 0.407, 19.876], [5.43, 5.496, 20.063], [2.709, 3.729, 18.484], [8.22, 0.343, 18.286], [2.926, 9.044, 20.287], [0.107, 7.282, 23.549], [8.634, 9.026, 20.289], [1.578, 7.283, 22.157], [4.062, 9.03, 23.924], [7.946, 9.031, 22.444], [6.738, 5.507, 18.46], [5.568, 0.607, 17.807], [6.83, 7.282, 22.156], [1.253, 9.029, 23.974], [9.375, 7.16, 19.803], [9.311, 9.033, 23.919], [4.06, 5.535, 23.929], [3.638, 3.385, 15.771], [6.091, 8.279, 15.03], [1.597, 1.841, 16.76], [8.787, 4.295, 15.914], [0.042, 2.734, 14.937], [2.334, 1.588, 13.949], [6.764, 8.907, 17.61], [5.57, 3.74, 18.15], [3.8, 2.359, 12.409], [1.17, 7.316, 14.942], [4.694, 5.434, 15.472], [7.68, 6.882, 13.772], [6.246, 3.684, 11.364], [8.12, 5.529, 20.335], [7.306, 9.744, 13.003], [3.063, 0.289, 18.32], [2.984, 7.093, 13.533], [3.859, 1.082, 16.058], [0.455, 0.012, 18.697], [5.423, 6.997, 18.001], [9.664, 0.653, 16.184]]}, "structure_after_r2SCAN": {"cell_angstrom": [10.5, 10.5, 29.0], "elements": "O O Si O O O O Si Si O O Si O O O Si O O Si Si Si O O Si O O O Si O O Si Si O O O O O Si Si O O O Si Si O O Si O O Si O O O O O O O O O Si O Si Si O O O O Si Si O O Si Hf O O O Hf Hf O O O Hf O Hf O Hf Hf O O Hf Hf O O O O Hf O O O O Hf Hf O Hf Hf O O O O O O O O O Hf Hf Hf Hf O O O O O Hf O O Hf O O O O Hf O O O Hf Hf O O O Hf O O O O O Pm O O Pm O Pm Pm Pm Pm O O O O O Pm O O Pm", "tags": "10001011101011000110110111110011001110110101000100010101111001010000100011221212111121222222212221121212211211221112122212211111111212221122122111111111111111111111", "positions_angstrom": [[8.585, 4.512, 10.462], [0.514, 7.755, 7.817], [7.578, 5.099, 5.855], [5.448, 2.96, 7.21], [0.385, 2.65, 12.085], [6.96, 9.418, 5.638], [7.462, 10.122, 15.351], [9.336, 5.871, 10.958], [3.446, 0.059, 9.19], [1.35, 4.02, 5.271], [3.123, 0.152, 10.842], [0.034, 3.964, 6.256], [1.715, 4.352, 13.678], [4.654, 8.497, 11.977], [3.249, 5.728, 5.501], [6.077, 6.374, 8.109], [7.47, 6.648, 5.282], [9.925, 6.438, 9.559], [1.071, 4.13, 12.214], [3.808, 7.034, 6.266], [7.104, 4.158, 9.98], [8.45, 6.906, 11.746], [5.039, 7.69, 5.437], [0.384, 1.663, 13.398], [4.991, 0.348, 14.158], [5.46, 0.613, 11.53], [7.386, 2.716, 9.118], [6.834, 3.416, 12.81], [6.71, 7.757, 7.542], [0.316, 5.029, 7.447], [7.84, 1.122, 8.98], [4.035, 6.987, 12.41], [4.504, 6.445, 7.639], [2.979, 3.756, 7.342], [7.469, 1.894, 12.688], [3.852, 6.219, 10.965], [0.132, 5.358, 11.824], [4.164, 3.02, 8.167], [6.26, 9.827, 14.31], [9.949, 0.402, 13.582], [4.05, 3.232, 5.019], [1.99, 5.822, 9.182], [5.555, 2.891, 5.603], [7.097, 0.548, 11.892], [9.461, 0.794, 8.449], [3.743, 1.508, 8.575], [9.966, 0.881, 6.92], [7.813, 0.421, 10.45], [0.534, 10.145, 6.607], [2.902, 4.169, 5.751], [2.411, 9.718, 8.347], [6.336, 5.613, 9.554], [6.595, 4.036, 5.091], [5.473, 3.356, 13.686], [0.008, 2.388, 6.643], [4.749, 9.585, 9.476], [5.101, 6.19, 13.324], [7.844, 4.482, 13.411], [2.379, 4.029, 11.208], [0.559, 6.25, 8.458], [9.084, 4.483, 5.69], [4.562, 9.798, 11.088], [1.488, 8.949, 7.261], [4.162, 4.009, 9.457], [8.576, 0.774, 6.11], [6.12, 1.372, 5.428], [6.996, 5.216, 7.391], [7.029, 0.372, 6.364], [3.087, 5.08, 10.139], [2.605, 8.134, 6.375], [6.599, 0.377, 7.989], [6.583, 7.89, 5.918], [1.538, 1.75, 18.401], [6.765, 5.487, 15.892], [6.366, 5.492, 23.538], [1.447, 0.244, 21.732], [4.153, 3.723, 19.357], [2.558, 8.99, 22.014], [7.98, 3.905, 17.911], [9.224, 3.742, 21.533], [7.641, 2.316, 15.987], [1.591, 3.512, 15.598], [7.993, 7.103, 17.834], [9.258, 3.82, 19.428], [3.924, 1.994, 23.502], [1.692, 8.886, 17.991], [-0.028, 0.24, 23.119], [3.977, 0.244, 21.538], [9.172, 1.993, 23.493], [2.561, 1.993, 22.023], [7.808, 5.491, 22.01], [9.171, 5.496, 23.489], [6.368, 8.986, 23.538], [2.85, 1.923, 19.934], [1.115, 1.992, 23.546], [5.223, 0.238, 23.123], [3.974, 3.74, 21.539], [0.275, 7.444, 18.088], [1.818, 9.041, 16.002], [6.693, 3.739, 21.731], [1.53, 5.524, 18.138], [5.221, 7.238, 23.116], [0.167, 4.218, 17.082], [5.222, 3.74, 23.124], [7.81, 1.99, 22.016], [0.008, 5.388, 19.514], [2.761, 5.431, 19.83], [1.444, 3.742, 21.732], [2.787, 7.174, 17.961], [9.504, 6.473, 14.791], [9.222, 7.24, 21.527], [6.694, 0.24, 21.728], [2.245, 5.465, 16.034], [5.347, 9.021, 19.334], [6.704, 2.057, 17.753], [-0.031, 3.741, 23.121], [4.216, 7.245, 19.376], [2.558, 5.493, 22.016], [1.114, 5.494, 23.54], [9.226, 0.245, 21.531], [5.338, 2.032, 19.483], [3.972, 7.239, 21.532], [6.367, 1.988, 23.542], [4.343, 0.252, 19.388], [7.959, 2.054, 19.838], [-0.073, 2.17, 19.434], [9.159, 0.374, 19.454], [5.288, 5.438, 19.633], [2.52, 3.578, 17.992], [8.037, 0.394, 17.828], [2.774, 8.967, 19.858], [-0.031, 7.241, 23.113], [8.439, 8.99, 19.848], [1.441, 7.242, 21.721], [3.924, 8.989, 23.488], [7.808, 8.99, 22.008], [6.625, 5.54, 18.039], [5.335, 0.527, 17.372], [6.692, 7.24, 21.721], [1.116, 8.988, 23.538], [9.229, 7.13, 19.364], [9.173, 8.992, 23.484], [3.922, 5.494, 23.494], [3.456, 2.823, 15.239], [5.832, 8.386, 14.897], [1.255, 1.619, 16.435], [8.761, 4.377, 15.623], [-0.149, 2.725, 14.618], [1.96, 1.272, 13.682], [6.587, 8.922, 17.243], [5.333, 3.822, 17.583], [3.851, 2.139, 12.796], [1.162, 7.111, 14.752], [4.675, 4.894, 15.298], [7.458, 6.853, 13.735], [6.256, 3.686, 11.289], [7.972, 5.521, 19.886], [7.096, 9.733, 12.849], [2.871, 0.197, 17.968], [2.634, 7.235, 13.122], [3.246, 0.459, 15.701], [0.303, -0.137, 18.427], [5.303, 7.02, 17.63], [9.284, 0.811, 15.739]]}, "notes_on_the_results": {"known_limit": "Where our DFT code holds a lanthanide's 4f shell in the core, it uses pslibrary's PAW files with an added f projector. That projector was set by agreement with VASP, so a repeat in VASP isn't wholly independent. "}, "run_times": ["melt and quench of 2 cells with the learned potential PET-MAD, 64 runs (164 atoms): 2,072 to 5,028 s each on 4 vCPUs (AMD EPYC, Intel Xeon).", "r²SCAN relaxation in our DFT code, 128 runs (164 atoms): 156 to 1,005 s each on 16 vCPUs (AMD EPYC, Intel Xeon).", "HSE06 single point in our DFT code, 4 runs (164 atoms): 430 to 716 s each on 16 vCPUs (AMD EPYC, Intel Xeon)."]}